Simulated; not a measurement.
{"formula": "CaWO4", "space_group": "I4_1/a", "property": "sound speeds, the Debye temperature, and rough estimates of the thermal conductivity", "method": {"name": "Christoffel's equation for sound, starting from the crystal as relaxed in LAK", "program": "VASP 6.6.1", "run_in": "LAK", "by_quantity": ["Debye temperature, longitudinal speed of sound, transverse speed of sound: LAK, from the elastic constants"], "in_general": "The elastic constants, from strained cells in the ground state's own method, give the speeds and the Debye temperature. Cahill's model gives the conductivity of a glass, and Slack's formula a rough one for the crystal, with no scattering calculated and the anharmonicity guessed from Poisson's ratio. In our test on 51 measured crystals, with r²SCAN's elastic constants, Slack's was typically off by a factor of 2.6, either way. The ground state's own program gives the stresses. Our own scripts fit the elastic constants to them, and apply the published formulas."}, "structure": {"origin_choice": 2, "cell": {"a": 5.264, "c": 11.429}, "sites": [["Ca", "4a", 0, 0.25, 0.125], ["W", "4b", 0, 0.25, 0.625], ["O", "16f", 0.1515, 0.0077, 0.7105]], "relaxed_in": "LAK", "starting_structure": "a measured one from the Crystallography Open Database"}, "values": {"longitudinal_sound_speed_of_a_polycrystal_in_km/s": 4.91, "shear_sound_speed_of_a_polycrystal_in_km/s": 2.64, "Debye_mean_of_the_sound_speeds_in_km/s": 2.94, "highest_sound_speed_in_any_direction_in_km/s": 5.37, "lowest_sound_speed_in_any_direction_in_km/s": 2.31, "acoustic_impedance_of_a_polycrystal_in_MRayl": 29.7, "Debye_temperature_from_the_elastic_constants_in_K": 370, "least_lattice_thermal_conductivity_at_300_K_by_Cahill's_model_in_W/(m_K)": 0.91, "lattice_thermal_conductivity_at_300_K_by_Slack's_formula_in_W/(m_K)": 3.7}, "notes_on_the_results": {"notes": ["Sound, from the elastic constants by VASP's LAK: in a polycrystal 4.91 km/s lengthwise and 2.64 in shear, from a bulk modulus of 89.4 GPa, a shear modulus of 42.2 GPa and a density of 6.04 g/cm³. Its acoustic impedance is 29.7 MRayl.", "The three waves' speeds in km/s are 5.17, 2.74 and 2.49 along a; 4.81, 2.49 and 2.49 along c. Over all directions they range from 2.31 to 5.37.", "Debye temperature: 370 K, from a mean speed of 2.94 km/s, which is over the single crystal's directions and weights the slowest waves most.", "Cahill's model gives 0.91 W/(m K) at 300 K for the conductivity that its lattice would have as a glass, which is roughly the least that it could have.", "Slack's formula gives 3.7 W/(m K) at 300 K, for 12 atoms in the primitive cell and a Grüneisen parameter of 1.75, which is only guessed from Poisson's ratio, 0.30. No scattering of phonons was calculated."]}, "run_times": {"this_calculation": ["The learned potential PET-OMat, finite-difference Hessian to precondition DFT's relaxation, 5 runs (12 atoms): 13 to 16 s each on 4 vCPUs (AMD EPYC), summing to 71 s.", "VASP, LAK relaxation in a fixed cell for the elastic constants, 5 runs (12 atoms, 128 k-points): from 93 s (3 steps) to 8.6 min (5 steps) on 16 vCPUs, summing to 32 min.", "Together these used 8.5 vCPU-hours."]}}